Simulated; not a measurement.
{"formula": "Na6O(PO4)Cl", "space_group": "F-43m", "property": "orbital make-up of the electronic states", "method": {"name": "r²SCAN, with Löwdin's projections of the states", "program": "our DFT code", "known_error": "In our tests on 61 crystals, our DFT code and VASP agreed within 0.05 eV on a centre and 1 point on a share nine times in ten, but another choice of orbitals often changes a share by 10 to 60% of itself, and typically moves a centre by 0.1 eV, or by 0.3 for an early metal's d and 0.7 for a metal's p."}, "notes": ["Our DFT code projects the states on free atoms' orbitals, made orthogonal by Löwdin's method, and our own script averages over energy, so counts and shares are approximate.", "A shell's centre is the mean energy of the middle 80% of its filled states, over all its element's atoms, and its marks are the means around their 10% and 90% points. Its count includes its share of the bonds, so a formally empty shell has one too.", "What a shell has below the lowest energy that is counted, as in the 2s bands of N, O and F, is left out, so its count can be short.", "Energies are from the valence-band top, and states are counted down to −12 eV. A shell may have gaps between its marks, so its centre is a mean and needn't be a level. Weight in a distant band can pull a mark far out, and the centre too.", "The shares of the highest filled and the lowest empty state are means over any states that are degenerate with them. Those within 0.3 eV can differ, since a flatter band nearby can outweigh that state.", "The remaining notes are on the crystal's structure and ground state.", "The gap in r²SCAN is typically 20 to 30% too narrow, by our tests."], "caution": "Some of these results are doubtful; see the notes after them.", "structure": {"cell": {"a": 9.339}, "sites": [["Na", "24f", 0.2361, 0, 0], ["P", "4c", 0.25, 0.25, 0.25], ["O", "4a", 0, 0, 0], ["O", "16e", 0.3459, 0.3459, 0.3459], ["Cl", "4d", 0.75, 0.75, 0.75]], "relaxed_in": "r²SCAN", "starting_structure": "a calculated one, made by putting other elements into a structure from the Materials Project or the Crystallography Open Database and relaxing it with the learned potential PET-OMat"}, "values": {"filled_shells": {"P 3p": {"electrons_per_atom": 1.1, "centre_eV": -5.71, "lower_mark_eV": -5.8, "upper_mark_eV": -4.5}, "O 2p": {"electrons_per_atom": 5.2, "centre_eV": -2.66, "lower_mark_eV": -6.0, "upper_mark_eV": 0.0}, "Cl 3p": {"electrons_per_atom": 5.7, "centre_eV": -2.63, "lower_mark_eV": -3.3, "upper_mark_eV": -2.5}}, "shares_within_0.3_eV_of_the_valence_band_top_percent": {"O 2p": 91, "Cl 3p": 1, "the rest": 8}, "shares_within_0.3_eV_of_the_conduction_band_bottom_percent": {"O 2p": 2, "Cl 3p": 1, "the rest": 97}, "shares_of_the_highest_filled_state_percent": {"O 2p": 92, "Cl 3p": 1, "the rest": 6}, "shares_of_the_lowest_empty_state_percent": {"the rest": 100}}, "ground_state": {"method": "r²SCAN", "program": "our DFT code", "energy_above_hull_meV_per_atom": 28, "magnetic_order": "none"}, "notes_on_the_results": {"notes": ["The rest of the states lies in shells that aren't named, such as most elements' outer s, or in no orbital, as between the atoms. At the conduction-band bottom it is so large that the named shells are a poor description. Most metals' empty p shells aren't projected on, so their neighbours' counts and shares take in part of that weight."]}, "run_times": {"this_property": ["Our DFT code, r²SCAN single point with density of states (13 atoms, 5×5×5 k-mesh, 11×11×11 k-mesh for the density of states): 9 s on 16 vCPUs (Intel Xeon)."]}}